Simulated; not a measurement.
{"formula": "Hg2Ni2SF6", "space_group": "Fd-3m", "property": "Raman spectrum", "method": {"name": "harmonic modes at Γ, from force constants by displacements in r²SCAN+U, and Raman tensors by perturbation theory in PBEsol, with Placzek's formula for a powder's areas at 532 nm and 300 K, off resonance", "program": "The DFT code, with our own scripts for the modes, their symmetries and their areas", "known_error": "In our tests on 11 magnets with a gap, ten of them with a U, half of 62 measured Raman lines were met within 1.2%, and nine in ten within 3.8%; none of those crystals had an imaginary mode at Γ."}, "notes": ["Strongest means of largest area. Widths aren't calculated, and a narrow line may stand taller.", "At third order the DFT code takes a magnet only in a GGA without a U, whose gap is usually far too narrow, and the response may then be several times too large.", "Only a few kinds of bond are examined in naming a mode's motion, so it may also stretch others.", "The magnetic order has less symmetry than the atoms, and the modes are averaged over its domains, so any splitting that it causes is left out.", "Scattering by magnons is left out.", "The values leave out spin–orbit coupling.", "The remaining notes are on the crystal's structure and ground state.", "In our tests on five chlorides and bromides, the gap in r²SCAN with a U was up to 1.5 eV too narrow. We have tested no fluoride, whose gap may be several eV too narrow.", "r²SCAN+U can choose the wrong magnetic order, or give one to a crystal that really has none."], "caution": "Some of these results are doubtful; see the notes after them.", "structure": {"origin_choice": 2, "cell": {"a": 10.731}, "sites": [["Hg", "16c", 0, 0, 0], ["Ni", "16d", 0.5, 0.5, 0.5], ["S", "8a", 0.125, 0.125, 0.125], ["F", "48f", 0.4309, 0.125, 0.125]], "relaxed_in": "r²SCAN+U (U = 2.4 eV on Ni)", "starting_structure": "a calculated one from the Materials Project"}, "values": {"lines_allowed_by_symmetry": 6, "strongest_line_cm-1": null, "strongest_line_percent_of_area": null, "strongest_line_efficiency_1e-9_per_cm_per_sr": null, "total_efficiency_1e-9_per_cm_per_sr": null, "lines": [{"frequency_cm-1": 181, "symmetry": "T2g", "area_percent_of_strongest": null, "kinetic_energy_and_motion": "F 100%"}, {"frequency_cm-1": 200, "symmetry": "Eg", "area_percent_of_strongest": null, "kinetic_energy_and_motion": "F 100%"}, {"frequency_cm-1": 249, "symmetry": "T2g", "area_percent_of_strongest": null, "kinetic_energy_and_motion": "F 94%"}, {"frequency_cm-1": 321, "symmetry": "A1g", "area_percent_of_strongest": null, "kinetic_energy_and_motion": "F 100%"}, {"frequency_cm-1": 362, "symmetry": "T2g", "area_percent_of_strongest": null, "kinetic_energy_and_motion": "S 94%"}, {"frequency_cm-1": 452, "symmetry": "T2g", "area_percent_of_strongest": null, "kinetic_energy_and_motion": "F 100%; stretches Ni–F"}], "optical_modes_by_where_symmetry_allows_them": {"Raman": "A1g + Eg + 4T2g", "infrared": "7T1u", "neither Raman nor infrared": "3A2u + 3Eu + 2T1g + 4T2u"}, "mean_electronic_permittivity_in_PBEsol": null}, "ground_state": {"method": "r²SCAN+U", "program": "dft", "energy_above_hull_meV_per_atom": 0, "magnetic_order": "antiferromagnetic"}, "notes_on_the_results": {"notes": ["The program's own bound on the numerical error of the Raman tensors, in PBEsol, stayed over a quarter of their largest entry on the meshes that were tried. That happens where the bands are light and the gap is narrow, and here the gap on the k-mesh is about 0.3 eV. So the lines' areas, the permittivity and any longitudinal frequency are unsettled, and nothing that rests on them counts as a value.", "By the unsettled areas, the line of largest area, at 321 cm⁻¹ and of symmetry A1g, has an efficiency of 3984 × 10⁻⁹ per cm and steradian, and 74% of the area of all the lines. Together, they have 5371 × 10⁻⁹ per cm and steradian.", "In the vibration at 321 cm⁻¹, with the largest move of an atom taken as 0.1 Å, the first-order changes of length include +0.04 Å for Ni–F (2.04 Å long).", "The Raman tensors hadn't settled with the k-points and the real-space grids. The DFT code bounds their error by 129% of the largest entry, and a strength goes as their square.", "With a least direct gap of only 0.32 eV in PBEsol, the Raman strengths are rough, and in our test a gap of 1.2 eV gave ZnO the wrong strongest line. They grow fast as a gap narrows, so any error in the gap shows in them, and a laser of 2.33 eV that is near the real gap, or above it, gives other strengths, by resonance.", "An imaginary frequency means that in r²SCAN+U the crystal would distort along that vibration. Moving the atoms along the vibration at 23i cm⁻¹ would lower the space group to I-42d, R32 or Ima2, or further, depending on how its components are combined.", "An imaginary mode, T2u at 23i cm⁻¹, isn't Raman-active, and so isn't among the lines.", "Its harmonic spectrum, by frozen waves, has a mode of 23i cm⁻¹ at Γ, so the crystal may distort at 0 K, and all of this is for the undistorted structure."]}, "run_times": {"this_property": ["r²SCAN+U finite-difference Γ-point phonons with their ground state (22 atoms, 4×4×4 k-mesh, spin-polarised): 8.1 min on 16 vCPUs (AMD EPYC).", "PBEsol single point, 2 runs (22 atoms, 3×3×3 k-mesh, spin-polarised): 18 to 21 s each on 4 vCPUs (Intel Xeon).", "PBEsol single point (22 atoms, 5×5×5 k-mesh, spin-polarised): 13 s on 16 vCPUs (Intel Xeon).", "PBEsol DFPT Raman tensors and χ⁽²⁾ with their ground state, 2 runs (22 atoms, 4×4×4 k-mesh for the field's response in a reduced basis, spin-polarised): 53 min (3×3×3 k-mesh) and 57 min (4×4×4 k-mesh) on 16 vCPUs (Intel Xeon).", "PBEsol single point with band energies, 2 runs (22 atoms, 5×5×5 k-mesh, spin-polarised): 12 s (bands at 4 k-points) and 57 s (bands at 92 k-points) on 16 vCPUs (Intel Xeon).", "Together these used 32 vCPU-hours."]}}